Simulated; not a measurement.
{"formula": "CeCu2Si2", "space_group": "I4/mmm", "property": "the elastic constants, and the bulk, shear and Young's moduli", "method": {"name": "small strains, starting from the crystal as relaxed in BEEF-vdW", "program": "VASP 6.6.1", "run_in": "BEEF-vdW", "as_run": ["VASP strained the relaxed crystal, in BEEF-vdW."], "in_general": "The cell is strained slightly along each independent direction, its atoms are relaxed, and the elastic constants are read from the stresses, in the ground state's own method and magnetic order. The moduli are Hill's means for a dense polycrystal at 0 K. They say how a perfect crystal gives at first, and nothing of when it yields or breaks. Our DFT code, VASP or ABINIT gives the forces and stresses, and our own scripts fit the constants to them. Outside our DFT code they also relax the atoms, and they correct VASP's stress for its cutoff."}, "notes": ["VASP strained the relaxed crystal, in BEEF-vdW."], "values": {"bulk_modulus_in_GPa": null, "shear_modulus_in_GPa": null, "Young's_modulus_in_GPa": null}, "structure": {"cell": {"a": 4.101, "c": 9.954}, "sites": [["Ce", "2a", 0, 0, 0], ["Cu", "4d", 0, 0.5, 0.25], ["Si", "4e", 0, 0, 0.3805]], "relaxed_in": "BEEF-vdW", "starting_structure": "a measured one from the Crystallography Open Database"}, "notes_on_the_results": {"notes": ["Stiffness: no result. A strained cell's calculation didn't finish."]}, "run_times": {"this_calculation": ["The learned potential PET-OMat, finite-difference Hessian to precondition DFT's relaxation, 5 runs (10 atoms): 7 to 9 s each on 4 vCPUs (Intel Xeon), summing to 40 s.", "VASP, BEEF-vdW relaxation in a fixed cell for the elastic constants, 4 runs (10 atoms, 13×13×13 k-mesh, spin-polarised): from 2.4 h (4 steps) to 5.6 h (3 steps) on 16 vCPUs, summing to 19 h.", "VASP, BEEF-vdW relaxation in a fixed cell for the elastic constants, unfinished (10 atoms, 13×13×13 k-mesh, spin-polarised): 6.0 h on 16 vCPUs (Intel Xeon).", "Together these used 395 vCPU-hours."]}}